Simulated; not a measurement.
{"material": "amorphous PrYO₃ on 4H-SiC", "family": "amorphous insulators on GaN and silicon carbide", "design": {"channel": "4H-SiC", "host": "Y", "guest": "Pr", "share": 0.5, "nitrogen": 0}, "what": "one periodic stack of partly crystallised PrYO₃ and 4H-SiC(0001), with two interfaces", "formula": "Pr18Y18C120H24O66Si120", "method": "Quenched from the melt with the learned potential PET-MAD, and partly relaxed in r²SCAN (our DFT code) with the channel's inner planes held. The barriers use this stack's line-up, HSE06 edges for the channel, and dielectric-dependent PBE0 edges for the vibrating glass. The channel is two mirrored halves, whose backs are capped with hydrogen and face each other across a gap.", "check_against_measurements": {"summary": "Barriers for holes were compared with 18 photoemission values from three groups, mostly of simple oxides on GaN. A change of insulator within one group's values was 0.63 eV off, against 1.03 eV for predicting no change, but among the metal oxides alone it was hardly better than predicting no change. Barriers for electrons failed the same check (1.6 eV off, no better than no change), and oxynitrides, the interface's own dipole and the other properties are unchecked.", "properties": {"barrier for holes": {"bar": "missed, with an error in a change of 0.63 eV, where 0.5 was allowed and predicting no change gives 1.03", "least_change_taken_as_resolved": "0.65 eV"}}, "failed": {"barrier for electrons": "an error in a change of 1.63 eV, against a bar of 0.50 and 1.60 for predicting no change"}}, "known_limit": "Against 12 measured cases on GaN and SiC, ten of this method's conduction edges were within about 0.8 eV, as often high as low. MgO's was about 3 eV too low, and that of an oxide of Al and Ti 1.5 eV too high. So a change in the barrier for electrons between insulators was no better than predicting none. Where our DFT code holds a lanthanide's 4f shell in the core, it uses pslibrary's PAW files with an added f projector. That projector was set by agreement with VASP, so a repeat in VASP isn't wholly independent.", "caveats": ["The learned potential treated Pr as La. DFT has Pr with its 4f shell in the core, so the edges leave out any 4f levels.", "By our own rule, a cell is partly crystallised if its cations' strongest Bragg peak is over half a perfect crystal's. Glassy ones have 0.15 to 0.4 of it, and some lie between.", "The hybrid's gaps of these glasses can miss those of real films by about 2 eV either way. Silica's is 9.9 eV against a measured 8.9 (Afanas'ev and Stesmans, 2000), and MgO's barriers on GaN are 2.3 eV for holes and 0.1 for electrons, against a measured 1.2 and 2.8 (Supardan and colleagues, 2019)."], "quench_ps": 13.8, "partly_crystallised": true, "strongest_bragg_peak_of_the_cations": 0.577, "barriers_ev": {"electrons": -0.105, "holes": 2.35}, "r2scan_gap_at_one_k_point_ev": 1.425, "largest_force_left_ev_angstrom": 0.074, "structure_from_learned_potential": {"lattice_angstrom": [[9.228, 5.328, 0.0], [-9.228, 5.328, 0.0], [0.0, 0.0, 47.034]], "sites_fractional": [["Si", 0.0003, 0.5036, 0.5822], ["Si", 0.1615, 0.8316, 0.5834], ["Si", 0.9947, 0.9961, 0.5825], ["Si", 0.1671, 0.3317, 0.5841], ["Si", 0.3347, 0.6679, 0.5852], ["Si", 0.3352, 0.1672, 0.5816], ["Si", 0.4986, 0.4933, 0.5827], ["Si", 0.6639, 0.8325, 0.5838], ["Si", 0.5009, 0.0016, 0.5837], ["Si", 0.673, 0.3372, 0.5826], ["Si", 0.8285, 0.6662, 0.583], ["Si", 0.8311, 0.165, 0.5823], ["C", 0.1687, 0.6683, 0.5703], ["C", 0.3314, 0.9971, 0.5701], ["C", 0.1651, 0.1654, 0.5698], ["C", 0.3322, 0.4996, 0.5708], ["C", 0.4986, 0.8336, 0.5704], ["C", 0.5026, 0.3314, 0.5686], ["C", 0.6629, 0.6657, 0.5698], ["C", 0.8302, 0.9982, 0.5694], ["C", 0.6662, 0.1664, 0.5694], ["C", 0.8355, 0.5037, 0.5689], ["C", 0.9973, 0.8315, 0.5694], ["C", 0.0004, 0.3342, 0.5704], ["Si", 0.1674, 0.6672, 0.5295], ["Si", 0.333, 0.9991, 0.5294], ["Si", 0.1663, 0.1667, 0.5294], ["Si", 0.3329, 0.5002, 0.5299], ["Si", 0.4996, 0.8332, 0.5297], ["Si", 0.5007, 0.3331, 0.5289], ["Si", 0.6659, 0.6666, 0.5295], ["Si", 0.8324, 0.9993, 0.5292], ["Si", 0.6662, 0.1663, 0.5292], ["Si", 0.8336, 0.5008, 0.529], ["Si", 0.9996, 0.8329, 0.5292], ["Si", 0.0002, 0.3335, 0.5295], ["C", 0.1667, 0.5, 0.5158], ["C", 0.3333, 0.8333, 0.5158], ["C", 0.1667, 1.0, 0.5158], ["C", 0.3333, 0.3333, 0.5158], ["C", 0.5, 0.6667, 0.5158], ["C", 0.5, 0.1667, 0.5158], ["C", 0.6667, 0.5, 0.5158], ["C", 0.8333, 0.8333, 0.5158], ["C", 0.6667, 1.0, 0.5158], ["C", 0.8333, 0.3333, 0.5158], ["C", 0.0, 0.6667, 0.5158], ["C", 0.0, 0.1667, 0.5158], ["Si", 0.1667, 0.5, 0.4756], ["Si", 0.3333, 0.8333, 0.4756], ["Si", 0.1667, 1.0, 0.4756], ["Si", 0.3333, 0.3333, 0.4756], ["Si", 0.5, 0.6667, 0.4756], ["Si", 0.5, 0.1667, 0.4756], ["Si", 0.6667, 0.5, 0.4756], ["Si", 0.8333, 0.8333, 0.4756], ["Si", 0.6667, 1.0, 0.4756], ["Si", 0.8333, 0.3333, 0.4756], ["Si", 0.0, 0.6667, 0.4756], ["Si", 0.0, 0.1667, 0.4756], ["C", 0.1667, 0.6667, 0.4622], ["C", 0.3333, 0.0, 0.4622], ["C", 0.1667, 0.1667, 0.4622], ["C", 0.3333, 0.5, 0.4622], ["C", 0.5, 0.8333, 0.4622], ["C", 0.5, 0.3333, 0.4622], ["C", 0.6667, 0.6667, 0.4622], ["C", 0.8333, 0.0, 0.4622], ["C", 0.6667, 0.1667, 0.4622], ["C", 0.8333, 0.5, 0.4622], ["C", 0.0, 0.8333, 0.4622], ["C", 0.0, 0.3333, 0.4622], ["Si", 0.1667, 0.6667, 0.422], ["Si", 0.3333, 0.0, 0.422], ["Si", 0.1667, 0.1667, 0.422], ["Si", 0.3333, 0.5, 0.422], ["Si", 0.5, 0.8333, 0.422], ["Si", 0.5, 0.3333, 0.422], ["Si", 0.6667, 0.6667, 0.422], ["Si", 0.8333, 0.0, 0.422], ["Si", 0.6667, 0.1667, 0.422], ["Si", 0.8333, 0.5, 0.422], ["Si", 0.0, 0.8333, 0.422], ["Si", 0.0, 0.3333, 0.422], ["C", 1.0, 0.5, 0.4088], ["C", 0.1667, 0.8333, 0.4088], ["C", 0.0, 0.0, 0.4088], ["C", 0.1667, 0.3333, 0.4088], ["C", 0.3333, 0.6667, 0.4088], ["C", 0.3333, 0.1667, 0.4088], ["C", 0.5, 0.5, 0.4088], ["C", 0.6667, 0.8333, 0.4088], ["C", 0.5, 1.0, 0.4088], ["C", 0.6667, 0.3333, 0.4088], ["C", 0.8333, 0.6667, 0.4088], ["C", 0.8333, 0.1667, 0.4088], ["Si", 1.0, 0.5, 0.3685], ["Si", 0.1667, 0.8333, 0.3685], ["Si", 0.0, 0.0, 0.3685], ["Si", 0.1667, 0.3333, 0.3685], ["Si", 0.3333, 0.6667, 0.3685], ["Si", 0.3333, 0.1667, 0.3685], ["Si", 0.5, 0.5, 0.3685], ["Si", 0.6667, 0.8333, 0.3685], ["Si", 0.5, 1.0, 0.3685], ["Si", 0.6667, 0.3333, 0.3685], ["Si", 0.8333, 0.6667, 0.3685], ["Si", 0.8333, 0.1667, 0.3685], ["C", 0.1667, 0.6667, 0.3551], ["C", 0.3333, 0.0, 0.3551], ["C", 0.1667, 0.1667, 0.3551], ["C", 0.3333, 0.5, 0.3551], ["C", 0.5, 0.8333, 0.3551], ["C", 0.5, 0.3333, 0.3551], ["C", 0.6667, 0.6667, 0.3551], ["C", 0.8333, 0.0, 0.3551], ["C", 0.6667, 0.1667, 0.3551], ["C", 0.8333, 0.5, 0.3551], ["C", 0.0, 0.8333, 0.3551], ["C", 0.0, 0.3333, 0.3551], ["H", 0.1667, 0.6667, 0.3324], ["H", 0.3333, 0.0, 0.3324], ["H", 0.1667, 0.1667, 0.3324], ["H", 0.3333, 0.5, 0.3324], ["H", 0.5, 0.8333, 0.3324], ["H", 0.5, 0.3333, 0.3324], ["H", 0.6667, 0.6667, 0.3324], ["H", 0.8333, 0.0, 0.3324], ["H", 0.6667, 0.1667, 0.3324], ["H", 0.8333, 0.5, 0.3324], ["H", 0.0, 0.8333, 0.3324], ["H", 0.0, 0.3333, 0.3324], ["Si", 0.997, 0.5036, 0.9983], ["Si", 0.1668, 0.8385, 0.9969], ["Si", 0.0021, 0.0077, 0.9998], ["Si", 0.1683, 0.3382, 0.0], ["Si", 0.3305, 0.6658, 0.0002], ["Si", 0.3363, 0.1672, 0.9995], ["Si", 0.5007, 0.5016, 0.9983], ["Si", 0.6662, 0.8351, 0.0005], ["Si", 0.5018, 0.9985, 0.999], ["Si", 0.6679, 0.3376, 0.9982], ["Si", 0.8348, 0.6723, 0.9976], ["Si", 0.8346, 0.1715, 0.0101], ["C", 0.1642, 0.6695, 0.0123], ["C", 0.3354, 0.0, 0.0125], ["C", 0.1692, 0.1709, 0.0132], ["C", 0.335, 0.5015, 0.0135], ["C", 0.4992, 0.8331, 0.0136], ["C", 0.5016, 0.3358, 0.0127], ["C", 0.6673, 0.6684, 0.0125], ["C", 0.8335, 0.0024, 0.0146], ["C", 0.6656, 0.1695, 0.0135], ["C", 0.8326, 0.5041, 0.0124], ["C", 0.0004, 0.8382, 0.0122], ["C", 0.0023, 0.3394, 0.014], ["Si", 0.1659, 0.6678, 0.0527], ["Si", 0.3331, 0.9991, 0.0528], ["Si", 0.1678, 0.1674, 0.0533], ["Si", 0.3343, 0.5001, 0.0534], ["Si", 0.4991, 0.8328, 0.0535], ["Si", 0.5004, 0.3343, 0.0529], ["Si", 0.6665, 0.6662, 0.0529], ["Si", 0.8334, 0.9992, 0.0547], ["Si", 0.6652, 0.1673, 0.0543], ["Si", 0.8332, 0.5016, 0.0527], ["Si", 0.0004, 0.8338, 0.0526], ["Si", 0.0015, 0.3356, 0.0545], ["C", 0.1667, 0.5, 0.0668], ["C", 0.3333, 0.8333, 0.0668], ["C", 0.1667, 1.0, 0.0668], ["C", 0.3333, 0.3333, 0.0668], ["C", 0.5, 0.6667, 0.0668], ["C", 0.5, 0.1667, 0.0668], ["C", 0.6667, 0.5, 0.0668], ["C", 0.8333, 0.8333, 0.0668], ["C", 0.6667, 1.0, 0.0668], ["C", 0.8333, 0.3333, 0.0668], ["C", 0.0, 0.6667, 0.0668], ["C", 0.0, 0.1667, 0.0668], ["Si", 0.1667, 0.5, 0.1071], ["Si", 0.3333, 0.8333, 0.1071], ["Si", 0.1667, 1.0, 0.1071], ["Si", 0.3333, 0.3333, 0.1071], ["Si", 0.5, 0.6667, 0.1071], ["Si", 0.5, 0.1667, 0.1071], ["Si", 0.6667, 0.5, 0.1071], ["Si", 0.8333, 0.8333, 0.1071], ["Si", 0.6667, 1.0, 0.1071], ["Si", 0.8333, 0.3333, 0.1071], ["Si", 0.0, 0.6667, 0.1071], ["Si", 0.0, 0.1667, 0.1071], ["C", 0.1667, 0.6667, 0.1205], ["C", 0.3333, 0.0, 0.1205], ["C", 0.1667, 0.1667, 0.1205], ["C", 0.3333, 0.5, 0.1205], ["C", 0.5, 0.8333, 0.1205], ["C", 0.5, 0.3333, 0.1205], ["C", 0.6667, 0.6667, 0.1205], ["C", 0.8333, 0.0, 0.1205], ["C", 0.6667, 0.1667, 0.1205], ["C", 0.8333, 0.5, 0.1205], ["C", 0.0, 0.8333, 0.1205], ["C", 0.0, 0.3333, 0.1205], ["Si", 0.1667, 0.6667, 0.1606], ["Si", 0.3333, 0.0, 0.1606], ["Si", 0.1667, 0.1667, 0.1606], ["Si", 0.3333, 0.5, 0.1606], ["Si", 0.5, 0.8333, 0.1606], ["Si", 0.5, 0.3333, 0.1606], ["Si", 0.6667, 0.6667, 0.1606], ["Si", 0.8333, 0.0, 0.1606], ["Si", 0.6667, 0.1667, 0.1606], ["Si", 0.8333, 0.5, 0.1606], ["Si", 0.0, 0.8333, 0.1606], ["Si", 0.0, 0.3333, 0.1606], ["C", 1.0, 0.5, 0.1739], ["C", 0.1667, 0.8333, 0.1739], ["C", 0.0, 0.0, 0.1739], ["C", 0.1667, 0.3333, 0.1739], ["C", 0.3333, 0.6667, 0.1739], ["C", 0.3333, 0.1667, 0.1739], ["C", 0.5, 0.5, 0.1739], ["C", 0.6667, 0.8333, 0.1739], ["C", 0.5, 1.0, 0.1739], ["C", 0.6667, 0.3333, 0.1739], ["C", 0.8333, 0.6667, 0.1739], ["C", 0.8333, 0.1667, 0.1739], ["Si", 1.0, 0.5, 0.2141], ["Si", 0.1667, 0.8333, 0.2141], ["Si", 0.0, 0.0, 0.2141], ["Si", 0.1667, 0.3333, 0.2141], ["Si", 0.3333, 0.6667, 0.2141], ["Si", 0.3333, 0.1667, 0.2141], ["Si", 0.5, 0.5, 0.2141], ["Si", 0.6667, 0.8333, 0.2141], ["Si", 0.5, 1.0, 0.2141], ["Si", 0.6667, 0.3333, 0.2141], ["Si", 0.8333, 0.6667, 0.2141], ["Si", 0.8333, 0.1667, 0.2141], ["C", 0.1667, 0.6667, 0.2275], ["C", 0.3333, 0.0, 0.2275], ["C", 0.1667, 0.1667, 0.2275], ["C", 0.3333, 0.5, 0.2275], ["C", 0.5, 0.8333, 0.2275], ["C", 0.5, 0.3333, 0.2275], ["C", 0.6667, 0.6667, 0.2275], ["C", 0.8333, 0.0, 0.2275], ["C", 0.6667, 0.1667, 0.2275], ["C", 0.8333, 0.5, 0.2275], ["C", 0.0, 0.8333, 0.2275], ["C", 0.0, 0.3333, 0.2275], ["H", 0.1667, 0.6667, 0.2503], ["H", 0.3333, 0.0, 0.2503], ["H", 0.1667, 0.1667, 0.2503], ["H", 0.3333, 0.5, 0.2503], ["H", 0.5, 0.8333, 0.2503], ["H", 0.5, 0.3333, 0.2503], ["H", 0.6667, 0.6667, 0.2503], ["H", 0.8333, 0.0, 0.2503], ["H", 0.6667, 0.1667, 0.2503], ["H", 0.8333, 0.5, 0.2503], ["H", 0.0, 0.8333, 0.2503], ["H", 0.0, 0.3333, 0.2503], ["O", 0.6311, 0.2397, 0.7813], ["O", 0.6712, 0.6456, 0.8369], ["O", 0.3415, 0.6781, 0.6207], ["Pr", 0.1029, 0.4083, 0.8382], ["Y", 0.1551, 0.5233, 0.9331], ["O", 0.0162, 0.7293, 0.8081], ["O", 0.3393, 0.1683, 0.6163], ["O", 0.9406, 0.7759, 0.8927], ["O", 0.8384, 0.9701, 0.91], ["O", 0.7419, 0.4592, 0.8859], ["O", 0.96, 0.966, 0.8474], ["O", 0.3193, 0.7582, 0.9128], ["O", 0.9941, 0.2918, 0.915], ["Pr", 0.7267, 0.31, 0.7064], ["O", 0.202, 0.5732, 0.7536], ["O", 0.1603, 0.3474, 0.9658], ["O", 0.807, 0.1797, 0.7293], ["O", 0.9591, 0.0909, 0.7636], ["Y", 0.8373, 0.3231, 0.8907], ["Pr", 0.1523, 0.1139, 0.647], ["O", 0.3656, 0.956, 0.812], ["Y", 0.3214, 0.8515, 0.6461], ["Y", 0.5259, 0.2182, 0.6455], ["O", 0.6931, 0.3477, 0.6169], ["O", 0.6684, 0.1375, 0.9126], ["Pr", 0.8049, 0.1006, 0.9458], ["O", 0.4772, 0.3112, 0.9126], ["O", 0.5787, 0.3896, 0.6782], ["Pr", 0.5881, 0.0963, 0.8364], ["Y", 0.7983, 0.1672, 0.7755], ["Y", 0.6793, 0.4934, 0.9328], ["Pr", 0.7577, 0.7526, 0.7252], ["Pr", 0.429, 0.0639, 0.9256], ["Pr", 0.9489, 0.9222, 0.7978], ["O", 0.68, 0.9831, 0.8038], ["O", 0.3845, 0.1569, 0.7269], ["O", 0.6873, 0.8216, 0.6839], ["O", 0.4283, 0.3764, 0.7691], ["O", 0.3649, 0.545, 0.6893], ["O", 0.1619, 0.0912, 0.9102], ["O", 0.494, 0.2684, 0.8357], ["Y", 0.9681, 0.1205, 0.7162], ["O", 0.6785, 0.8537, 0.9664], ["O", 0.5268, 0.0048, 0.9649], ["Pr", 0.4304, 0.3828, 0.7155], ["O", 0.5028, 0.0081, 0.6192], ["O", 0.5612, 0.8399, 0.8566], ["O", 0.1928, 0.7426, 0.6853], ["Pr", 0.9456, 0.6337, 0.6502], ["O", 0.1481, 0.8215, 0.6193], ["Pr", 0.185, 0.3389, 0.772], ["Y", 0.0214, 0.1405, 0.8842], ["O", 0.4932, 0.4731, 0.6168], ["O", 0.0548, 0.5435, 0.871], ["O", 0.9579, 0.4454, 0.6814], ["Y", 0.208, 0.7363, 0.7867], ["O", 0.3388, 0.1644, 0.9652], ["Y", 0.9915, 0.335, 0.6431], ["O", 0.3152, 0.635, 0.8175], ["O", 0.0034, 0.5128, 0.6178], ["O", 0.959, 0.1466, 0.6693], ["Y", 0.5612, 0.7533, 0.8125], ["O", 0.1675, 0.316, 0.723], ["O", 0.3914, 0.0071, 0.8723], ["O", 0.6515, 0.1401, 0.6716], ["O", 0.8745, 0.2202, 0.856], ["O", 0.162, 0.8509, 0.9624], ["O", 0.707, 0.7332, 0.7755], ["Y", 0.7507, 0.8216, 0.874], ["O", 0.8349, 0.6777, 0.9626], ["O", 0.3084, 0.0346, 0.6678], ["O", 0.3253, 0.6554, 0.966], ["Pr", 0.255, 0.0848, 0.8439], ["O", 0.984, 0.9858, 0.6172], ["Y", 0.2191, 0.9392, 0.7111], ["Pr", 0.5177, 0.6245, 0.65], ["O", 0.1948, 0.1097, 0.7968], ["O", 0.9912, 0.4902, 0.9642], ["Pr", 0.5052, 0.7168, 0.9316], ["Pr", 0.4915, 0.4361, 0.8711], ["Y", 0.1806, 0.546, 0.7083], ["O", 0.5026, 0.5019, 0.9631], ["O", 0.1616, 0.3222, 0.6197], ["Pr", 0.9093, 0.6431, 0.856], ["O", 0.3218, 0.487, 0.9116], ["O", 0.6279, 0.6365, 0.9026], ["O", 0.6693, 0.3328, 0.9639], ["O", 0.2187, 0.2874, 0.8564], ["Pr", 0.3169, 0.7681, 0.8665], ["Y", 0.3813, 0.1132, 0.7741], ["Y", 0.7324, 0.0025, 0.6525], ["O", 0.0011, 0.9214, 0.7116], ["Pr", 0.6532, 0.4775, 0.7852], ["O", 0.8229, 0.6659, 0.6178], ["Y", 0.0081, 0.8819, 0.9342], ["Y", 0.2888, 0.2949, 0.9361], ["O", 0.8313, 0.1639, 0.6173], ["O", 0.6574, 0.8341, 0.6189], ["O", 0.6936, 0.519, 0.7343], ["O", 0.9886, 0.0235, 0.9658], ["O", 0.2486, 0.8942, 0.7548], ["O", 0.9922, 0.3411, 0.7957]]}, "structure_after_r2scan": {"lattice_angstrom": [[9.228, 5.328, 0.0], [-9.228, 5.328, 0.0], [0.0, 0.0, 47.034]], "sites_fractional": [["Si", 0.9996, 0.5004, 0.5822], ["Si", 0.1612, 0.8295, 0.5832], ["Si", 0.9939, 0.9945, 0.5834], ["Si", 0.1659, 0.3308, 0.5844], ["Si", 0.3352, 0.6655, 0.585], ["Si", 0.3382, 0.1671, 0.5818], ["Si", 0.4983, 0.4923, 0.5826], ["Si", 0.6633, 0.8301, 0.5834], ["Si", 0.5004, 0.9996, 0.5833], ["Si", 0.6722, 0.3355, 0.5824], ["Si", 0.8272, 0.664, 0.5827], ["Si", 0.831, 0.1626, 0.5821], ["C", 0.1684, 0.6662, 0.5704], ["C", 0.3309, 0.9957, 0.57], ["C", 0.1656, 0.1639, 0.5707], ["C", 0.3316, 0.4978, 0.5707], ["C", 0.4984, 0.832, 0.5702], ["C", 0.503, 0.3314, 0.5683], ["C", 0.6625, 0.6641, 0.5695], ["C", 0.8305, 0.9962, 0.5694], ["C", 0.666, 0.1649, 0.5693], ["C", 0.8354, 0.5021, 0.5688], ["C", 0.9969, 0.8306, 0.5698], ["C", 0.9996, 0.3321, 0.5702], ["Si", 0.1674, 0.6668, 0.5296], ["Si", 0.3327, 0.9988, 0.5294], ["Si", 0.1663, 0.1663, 0.5297], ["Si", 0.3327, 0.4997, 0.5299], ["Si", 0.4995, 0.8329, 0.5297], ["Si", 0.5008, 0.3331, 0.5289], ["Si", 0.6658, 0.6662, 0.5294], ["Si", 0.8325, 0.9988, 0.5293], ["Si", 0.6661, 0.166, 0.5292], ["Si", 0.8336, 0.5005, 0.529], ["Si", 0.9995, 0.8329, 0.5294], ["Si", 0.0001, 0.3332, 0.5295], ["C", 0.1667, 0.5, 0.5158], ["C", 0.3333, 0.8333, 0.5158], ["C", 0.1667, 1.0, 0.5158], ["C", 0.3333, 0.3333, 0.5158], ["C", 0.5, 0.6667, 0.5158], ["C", 0.5, 0.1667, 0.5158], ["C", 0.6667, 0.5, 0.5158], ["C", 0.8333, 0.8333, 0.5158], ["C", 0.6667, 1.0, 0.5158], ["C", 0.8333, 0.3333, 0.5158], ["C", 0.0, 0.6667, 0.5158], ["C", 0.0, 0.1667, 0.5158], ["Si", 0.1667, 0.5, 0.4756], ["Si", 0.3333, 0.8333, 0.4756], ["Si", 0.1667, 1.0, 0.4756], ["Si", 0.3333, 0.3333, 0.4756], ["Si", 0.5, 0.6667, 0.4756], ["Si", 0.5, 0.1667, 0.4756], ["Si", 0.6667, 0.5, 0.4756], ["Si", 0.8333, 0.8333, 0.4756], ["Si", 0.6667, 1.0, 0.4756], ["Si", 0.8333, 0.3333, 0.4756], ["Si", 0.0, 0.6667, 0.4756], ["Si", 0.0, 0.1667, 0.4756], ["C", 0.1667, 0.6667, 0.4622], ["C", 0.3333, 0.0, 0.4622], ["C", 0.1667, 0.1667, 0.4622], ["C", 0.3333, 0.5, 0.4622], ["C", 0.5, 0.8333, 0.4622], ["C", 0.5, 0.3333, 0.4622], ["C", 0.6667, 0.6667, 0.4622], ["C", 0.8333, 0.0, 0.4622], ["C", 0.6667, 0.1667, 0.4622], ["C", 0.8333, 0.5, 0.4622], ["C", 0.0, 0.8333, 0.4622], ["C", 0.0, 0.3333, 0.4622], ["Si", 0.1667, 0.6667, 0.422], ["Si", 0.3333, 0.0, 0.422], ["Si", 0.1667, 0.1667, 0.422], ["Si", 0.3333, 0.5, 0.422], ["Si", 0.5, 0.8333, 0.422], ["Si", 0.5, 0.3333, 0.422], ["Si", 0.6667, 0.6667, 0.422], ["Si", 0.8333, 0.0, 0.422], ["Si", 0.6667, 0.1667, 0.422], ["Si", 0.8333, 0.5, 0.422], ["Si", 0.0, 0.8333, 0.422], ["Si", 0.0, 0.3333, 0.422], ["C", 1.0, 0.5, 0.4088], ["C", 0.1667, 0.8333, 0.4088], ["C", 0.0, 0.0, 0.4088], ["C", 0.1667, 0.3333, 0.4088], ["C", 0.3333, 0.6667, 0.4088], ["C", 0.3333, 0.1667, 0.4088], ["C", 0.5, 0.5, 0.4088], ["C", 0.6667, 0.8333, 0.4088], ["C", 0.5, 1.0, 0.4088], ["C", 0.6667, 0.3333, 0.4088], ["C", 0.8333, 0.6667, 0.4088], ["C", 0.8333, 0.1667, 0.4088], ["Si", 1.0, 0.5, 0.3685], ["Si", 0.1667, 0.8333, 0.3685], ["Si", 0.0, 0.0, 0.3685], ["Si", 0.1667, 0.3333, 0.3685], ["Si", 0.3333, 0.6667, 0.3685], ["Si", 0.3333, 0.1667, 0.3685], ["Si", 0.5, 0.5, 0.3685], ["Si", 0.6667, 0.8333, 0.3685], ["Si", 0.5, 1.0, 0.3685], ["Si", 0.6667, 0.3333, 0.3685], ["Si", 0.8333, 0.6667, 0.3685], ["Si", 0.8333, 0.1667, 0.3685], ["C", 0.1667, 0.6667, 0.3551], ["C", 0.3333, 0.0, 0.3551], ["C", 0.1667, 0.1667, 0.3551], ["C", 0.3333, 0.5, 0.3551], ["C", 0.5, 0.8333, 0.3551], ["C", 0.5, 0.3333, 0.3551], ["C", 0.6667, 0.6667, 0.3551], ["C", 0.8333, 0.0, 0.3551], ["C", 0.6667, 0.1667, 0.3551], ["C", 0.8333, 0.5, 0.3551], ["C", 0.0, 0.8333, 0.3551], ["C", 0.0, 0.3333, 0.3551], ["H", 0.1667, 0.6667, 0.3324], ["H", 0.3333, 0.0, 0.3324], ["H", 0.1667, 0.1667, 0.3324], ["H", 0.3333, 0.5, 0.3324], ["H", 0.5, 0.8333, 0.3324], ["H", 0.5, 0.3333, 0.3324], ["H", 0.6667, 0.6667, 0.3324], ["H", 0.8333, 0.0, 0.3324], ["H", 0.6667, 0.1667, 0.3324], ["H", 0.8333, 0.5, 0.3324], ["H", 0.0, 0.8333, 0.3324], ["H", 0.0, 0.3333, 0.3324], ["Si", 0.9973, 0.5025, 0.998], ["Si", 0.1683, 0.8373, 0.9968], ["Si", 0.0025, 0.0073, 0.9995], ["Si", 0.1694, 0.3365, 0.9997], ["Si", 0.3307, 0.6641, 0.0], ["Si", 0.3371, 0.1655, 0.999], ["Si", 0.5009, 0.5001, 0.9982], ["Si", 0.6655, 0.833, 0.0002], ["Si", 0.5033, 0.9977, 0.9988], ["Si", 0.6686, 0.3368, 0.9983], ["Si", 0.8345, 0.6702, 0.9977], ["Si", 0.835, 0.1711, 0.0107], ["C", 0.1649, 0.6683, 0.012], ["C", 0.3364, 0.9992, 0.0122], ["C", 0.17, 0.1696, 0.0128], ["C", 0.3354, 0.5003, 0.0133], ["C", 0.4992, 0.8317, 0.0133], ["C", 0.5017, 0.3345, 0.0125], ["C", 0.6675, 0.6672, 0.0124], ["C", 0.8332, 0.0016, 0.0141], ["C", 0.6662, 0.1689, 0.0134], ["C", 0.8335, 0.5031, 0.0123], ["C", 0.0009, 0.8373, 0.0117], ["C", 0.0029, 0.3381, 0.0135], ["Si", 0.1658, 0.6677, 0.0525], ["Si", 0.3333, 0.9988, 0.0526], ["Si", 0.1683, 0.1672, 0.053], ["Si", 0.3345, 0.4997, 0.0532], ["Si", 0.4987, 0.8321, 0.0532], ["Si", 0.5004, 0.3342, 0.0527], ["Si", 0.6661, 0.6657, 0.0528], ["Si", 0.8332, 0.999, 0.0547], ["Si", 0.6651, 0.167, 0.0544], ["Si", 0.8334, 0.5016, 0.0526], ["Si", 0.0007, 0.8338, 0.0524], ["Si", 0.0017, 0.3355, 0.0545], ["C", 0.1667, 0.5, 0.0668], ["C", 0.3333, 0.8333, 0.0668], ["C", 0.1667, 1.0, 0.0668], ["C", 0.3333, 0.3333, 0.0668], ["C", 0.5, 0.6667, 0.0668], ["C", 0.5, 0.1667, 0.0668], ["C", 0.6667, 0.5, 0.0668], ["C", 0.8333, 0.8333, 0.0668], ["C", 0.6667, 1.0, 0.0668], ["C", 0.8333, 0.3333, 0.0668], ["C", 0.0, 0.6667, 0.0668], ["C", 0.0, 0.1667, 0.0668], ["Si", 0.1667, 0.5, 0.1071], ["Si", 0.3333, 0.8333, 0.1071], ["Si", 0.1667, 1.0, 0.1071], ["Si", 0.3333, 0.3333, 0.1071], ["Si", 0.5, 0.6667, 0.1071], ["Si", 0.5, 0.1667, 0.1071], ["Si", 0.6667, 0.5, 0.1071], ["Si", 0.8333, 0.8333, 0.1071], ["Si", 0.6667, 1.0, 0.1071], ["Si", 0.8333, 0.3333, 0.1071], ["Si", 0.0, 0.6667, 0.1071], ["Si", 0.0, 0.1667, 0.1071], ["C", 0.1667, 0.6667, 0.1205], ["C", 0.3333, 0.0, 0.1205], ["C", 0.1667, 0.1667, 0.1205], ["C", 0.3333, 0.5, 0.1205], ["C", 0.5, 0.8333, 0.1205], ["C", 0.5, 0.3333, 0.1205], ["C", 0.6667, 0.6667, 0.1205], ["C", 0.8333, 0.0, 0.1205], ["C", 0.6667, 0.1667, 0.1205], ["C", 0.8333, 0.5, 0.1205], ["C", 0.0, 0.8333, 0.1205], ["C", 0.0, 0.3333, 0.1205], ["Si", 0.1667, 0.6667, 0.1606], ["Si", 0.3333, 0.0, 0.1606], ["Si", 0.1667, 0.1667, 0.1606], ["Si", 0.3333, 0.5, 0.1606], ["Si", 0.5, 0.8333, 0.1606], ["Si", 0.5, 0.3333, 0.1606], ["Si", 0.6667, 0.6667, 0.1606], ["Si", 0.8333, 0.0, 0.1606], ["Si", 0.6667, 0.1667, 0.1606], ["Si", 0.8333, 0.5, 0.1606], ["Si", 0.0, 0.8333, 0.1606], ["Si", 0.0, 0.3333, 0.1606], ["C", 1.0, 0.5, 0.1739], ["C", 0.1667, 0.8333, 0.1739], ["C", 0.0, 0.0, 0.1739], ["C", 0.1667, 0.3333, 0.1739], ["C", 0.3333, 0.6667, 0.1739], ["C", 0.3333, 0.1667, 0.1739], ["C", 0.5, 0.5, 0.1739], ["C", 0.6667, 0.8333, 0.1739], ["C", 0.5, 1.0, 0.1739], ["C", 0.6667, 0.3333, 0.1739], ["C", 0.8333, 0.6667, 0.1739], ["C", 0.8333, 0.1667, 0.1739], ["Si", 1.0, 0.5, 0.2141], ["Si", 0.1667, 0.8333, 0.2141], ["Si", 0.0, 0.0, 0.2141], ["Si", 0.1667, 0.3333, 0.2141], ["Si", 0.3333, 0.6667, 0.2141], ["Si", 0.3333, 0.1667, 0.2141], ["Si", 0.5, 0.5, 0.2141], ["Si", 0.6667, 0.8333, 0.2141], ["Si", 0.5, 1.0, 0.2141], ["Si", 0.6667, 0.3333, 0.2141], ["Si", 0.8333, 0.6667, 0.2141], ["Si", 0.8333, 0.1667, 0.2141], ["C", 0.1667, 0.6667, 0.2275], ["C", 0.3333, 0.0, 0.2275], ["C", 0.1667, 0.1667, 0.2275], ["C", 0.3333, 0.5, 0.2275], ["C", 0.5, 0.8333, 0.2275], ["C", 0.5, 0.3333, 0.2275], ["C", 0.6667, 0.6667, 0.2275], ["C", 0.8333, 0.0, 0.2275], ["C", 0.6667, 0.1667, 0.2275], ["C", 0.8333, 0.5, 0.2275], ["C", 0.0, 0.8333, 0.2275], ["C", 0.0, 0.3333, 0.2275], ["H", 0.1667, 0.6667, 0.2503], ["H", 0.3333, 0.0, 0.2503], ["H", 0.1667, 0.1667, 0.2503], ["H", 0.3333, 0.5, 0.2503], ["H", 0.5, 0.8333, 0.2503], ["H", 0.5, 0.3333, 0.2503], ["H", 0.6667, 0.6667, 0.2503], ["H", 0.8333, 0.0, 0.2503], ["H", 0.6667, 0.1667, 0.2503], ["H", 0.8333, 0.5, 0.2503], ["H", 0.0, 0.8333, 0.2503], ["H", 0.0, 0.3333, 0.2503], ["O", 0.6438, 0.2219, 0.7866], ["O", 0.6758, 0.6297, 0.836], ["O", 0.3441, 0.6744, 0.6207], ["Pr", 0.1122, 0.4027, 0.8395], ["Y", 0.1568, 0.5185, 0.9333], ["O", 0.0144, 0.7084, 0.8077], ["O", 0.3537, 0.1711, 0.6163], ["O", 0.9343, 0.7613, 0.8951], ["O", 0.8328, 0.9612, 0.9092], ["O", 0.7409, 0.447, 0.8828], ["O", 0.9679, 0.947, 0.8476], ["O", 0.3385, 0.7662, 0.9132], ["O", 0.9944, 0.2816, 0.9145], ["Pr", 0.7537, 0.3133, 0.7065], ["O", 0.2212, 0.561, 0.7543], ["O", 0.1629, 0.3446, 0.9653], ["O", 0.8269, 0.1756, 0.7311], ["O", 0.9714, 0.0784, 0.7648], ["Y", 0.8355, 0.3116, 0.8907], ["Pr", 0.1677, 0.1232, 0.6457], ["O", 0.371, 0.9321, 0.8126], ["Y", 0.3246, 0.8457, 0.6456], ["Y", 0.5403, 0.2071, 0.6462], ["O", 0.6923, 0.3446, 0.6165], ["O", 0.6659, 0.1292, 0.9116], ["Pr", 0.8007, 0.09, 0.9455], ["O", 0.4788, 0.3021, 0.9124], ["O", 0.5951, 0.3746, 0.6794], ["Pr", 0.5958, 0.0858, 0.8355], ["Y", 0.8158, 0.1601, 0.7771], ["Y", 0.679, 0.4882, 0.9331], ["Pr", 0.7702, 0.7302, 0.7259], ["Pr", 0.4244, 0.0507, 0.9256], ["Pr", 0.9539, 0.9016, 0.7982], ["O", 0.6907, 0.9686, 0.8033], ["O", 0.4046, 0.1385, 0.7286], ["O", 0.7113, 0.8071, 0.6824], ["O", 0.4385, 0.3617, 0.7701], ["O", 0.389, 0.5311, 0.6919], ["O", 0.162, 0.0808, 0.9098], ["O", 0.4995, 0.2637, 0.8335], ["Y", 0.9792, 0.105, 0.7176], ["O", 0.6791, 0.8496, 0.9659], ["O", 0.533, 0.0057, 0.9647], ["Pr", 0.4495, 0.3667, 0.7175], ["O", 0.4989, 0.0032, 0.6187], ["O", 0.5698, 0.8306, 0.8553], ["O", 0.2352, 0.744, 0.6876], ["Pr", 0.9493, 0.6351, 0.6483], ["O", 0.1474, 0.8171, 0.6193], ["Pr", 0.1938, 0.3128, 0.7727], ["Y", 0.0214, 0.1293, 0.8844], ["O", 0.4931, 0.4733, 0.6167], ["O", 0.0684, 0.5471, 0.8707], ["O", 0.9748, 0.4557, 0.6824], ["Y", 0.21, 0.7149, 0.7873], ["O", 0.3393, 0.1598, 0.9646], ["Y", 0.9796, 0.3257, 0.6446], ["O", 0.32, 0.62, 0.8191], ["O", 0.0024, 0.5057, 0.6178], ["O", 0.9835, 0.1485, 0.6706], ["Y", 0.5666, 0.7411, 0.812], ["O", 0.1841, 0.2956, 0.724], ["O", 0.3933, 0.0001, 0.8715], ["O", 0.697, 0.1512, 0.6688], ["O", 0.8736, 0.2131, 0.8554], ["O", 0.1656, 0.8485, 0.9621], ["O", 0.7184, 0.7193, 0.7754], ["Y", 0.7534, 0.8081, 0.8744], ["O", 0.8338, 0.6732, 0.9625], ["O", 0.3104, 0.0302, 0.6682], ["O", 0.325, 0.651, 0.9657], ["Pr", 0.2615, 0.0791, 0.844], ["O", 0.9809, 0.9858, 0.6184], ["Y", 0.2338, 0.9277, 0.7122], ["Pr", 0.5206, 0.6244, 0.6499], ["O", 0.2028, 0.0903, 0.7965], ["O", 0.9919, 0.4884, 0.9637], ["Pr", 0.506, 0.7066, 0.9322], ["Pr", 0.4986, 0.4243, 0.8706], ["Y", 0.2059, 0.5391, 0.7095], ["O", 0.5034, 0.4993, 0.9627], ["O", 0.1567, 0.3216, 0.6199], ["Pr", 0.9183, 0.6376, 0.8567], ["O", 0.3188, 0.4795, 0.911], ["O", 0.626, 0.6259, 0.902], ["O", 0.6712, 0.3323, 0.9639], ["O", 0.2237, 0.2762, 0.8565], ["Pr", 0.3295, 0.7632, 0.8661], ["Y", 0.3922, 0.0936, 0.7755], ["Y", 0.7657, 0.9919, 0.6516], ["O", 0.0082, 0.8994, 0.7144], ["Pr", 0.6575, 0.4601, 0.7889], ["O", 0.818, 0.6619, 0.6174], ["Y", 0.0061, 0.8736, 0.9355], ["Y", 0.2884, 0.2877, 0.9355], ["O", 0.8327, 0.1572, 0.6169], ["O", 0.6567, 0.8284, 0.6185], ["O", 0.7087, 0.4941, 0.7356], ["O", 0.9882, 0.0232, 0.9653], ["O", 0.2551, 0.875, 0.756], ["O", 0.0123, 0.3355, 0.7962]]}, "definitions": "The barrier for holes is the channel's valence edge less the insulator's, and that for electrons is the insulator's conduction edge less the channel's. By our own rule, the glass's valence edge passes over one filled level for every 20 anions, which in oxides usually puts it 0.2 to 0.7 eV under the highest, and with nitrogen can put it further. Its conduction edge passes over up to as many empty levels that are spread over fewer than ten atoms.", "run_times": ["r²SCAN and HSE06 on the channel's crystal in our DFT code (8 atoms): 8 s on 16 vCPUs (Intel Xeon).", "melt, quench and vibrations of the glass with PET-MAD, 6 runs (95 atoms): 1,879 to 1,915 s each on 4 vCPUs (AMD EPYC).", "r²SCAN relaxation of the glass in our DFT code, 6 runs (95 atoms): 164 to 748 s each on 16 vCPUs (AMD EPYC, Intel Xeon).", "levels of the glass in our DFT code, once with HSE06 and twice with dielectric-dependent PBE0, 6 runs (95 atoms): 259 to 414 s each on 16 vCPUs (AMD EPYC).", "melt and quench of the insulator on the channel with PET-MAD, 10 runs (270 atoms): 901 to 5,745 s each on 16 vCPUs (AMD EPYC, Intel Xeon).", "r²SCAN relaxation of the stack in our DFT code, 10 runs (366 atoms): 202 to 767 s each on 16 vCPUs (AMD EPYC, Intel Xeon)."]}